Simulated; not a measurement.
{"formula": "ErPdBi", "space_group": "F-43m", "property": "the elastic constants, and the bulk, shear and Young's moduli", "method": {"name": "small strains, starting from the crystal as relaxed in MS2", "program": "VASP 6.6.1", "run_in": "MS2", "as_run": ["VASP strained the relaxed crystal, in MS2."], "in_general": "The cell is strained slightly along each independent direction, its atoms are relaxed, and the elastic constants are read from the stresses, in the ground state's own method and magnetic order. The moduli are Hill's means for a dense polycrystal at 0 K. They say how a perfect crystal gives at first, and nothing of when it yields or breaks. Our DFT code, VASP or ABINIT gives the forces and stresses, and our own scripts fit the constants to them. Outside our DFT code they also relax the atoms, and they correct VASP's stress for its cutoff.", "caveats": ["Our PAW files hold the 4f electrons of Er in the core, as those of a trivalent ion, so its 4f moments and levels are left out unless a method treats that shell by name."]}, "notes": ["VASP strained the relaxed crystal, in MS2."], "structure": {"cell": {"a": 6.581}, "sites": [["Er", "4a", 0, 0, 0], ["Pd", "4c", 0.25, 0.25, 0.25], ["Bi", "4b", 0.5, 0.5, 0.5]], "relaxed_in": "MS2", "starting_structure": "a calculated one from the Materials Project"}, "values": {"bulk_modulus_in_GPa": 94, "shear_modulus_in_GPa": 45, "Young's_modulus_in_GPa": 116}, "notes_on_the_results": {"notes": ["Elastic constants in GPa (atoms relaxed under strains of about 2%): C₁₁ = 150, C₁₂ = 65.7, C₄₄ = 46.9.", "A polycrystal, by Hill's mean: bulk modulus 93.6 GPa, shear modulus 44.8 GPa, Young's modulus 116 GPa, Poisson's ratio 0.29."]}, "run_times": {"this_calculation": ["The learned potential PET-OMat, finite-difference Hessian to precondition DFT's relaxation, 2 runs (3 atoms): 8 s each on 4 vCPUs (Intel Xeon).", "VASP, MS2 relaxation in a fixed cell for the elastic constants, 2 runs (3 atoms, 16×16×16 k-mesh, 3 steps): 12 min each on 16 vCPUs (AMD EPYC).", "Together these used 6.3 vCPU-hours."]}}